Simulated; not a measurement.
{"formula": "CuRuF5", "space_group": "Imm2", "property": "relaxed structure and formation energy", "method": {"name": "r²SCAN", "program": "dft", "known_error": "On oxides and halides in our tests, it missed measured formation enthalpies by 0.07 eV per atom and volumes by 1% on average. Its competing phases and elements may have used any of our builds. Put on one zero, their energies agreed within 0.13 meV per atom in nine of ten, but about one magnetic run in fifty ended in another state."}, "notes": ["The hull is built from a list of measured and predicted phases of these elements, in the same method. Most of those were relaxed by a learned potential and then loosely by DFT, which in a few left the potential's cell as it was.", "In our tests the cohesive energies of 22 transition metals missed by 0.4 eV per atom on average, and a compound carries its elements' errors in proportion.", "The states at the Fermi level are averaged over about 0.1 eV.", "A label such as F1 counts that element's sites, in the structure's order.", "The formation energy is relative to fcc Cu, hcp Ru and F₂ molecules.", "Our list of phases has no other structure of this formula, so none was compared.", "Without a U, r²SCAN can turn an insulating oxide or halide with moments into a metal.", "The calculation leaves out spin–orbit coupling, which is strong on Ru, and can change or remove the moments, and with them the order and any gap.", "r²SCAN can give a metal moments that are too large, or that the real one lacks, and can choose the wrong order."], "values": {"formation_energy_eV_per_atom": -1.766, "energy_above_hull_meV_per_atom": 90, "cohesive_energy_eV_per_atom": 3.85, "band_gap_eV": 0.0, "states_at_fermi_level_per_eV_per_atom": 0.38, "unenhanced_sommerfeld_coefficient_mJ_per_K2_per_mol_of_atoms": 0.9, "density_g_per_cm3": 4.48, "volume_Å3_per_atom": 13.75, "magnetic_order": "ferromagnetic", "kind_of_order_is_decided_in_this_method": true, "net_moment_μB_per_formula_unit": 2.0, "dimensions_of_bonding": 3, "is_polar": true, "nearest_neighbours_Å": {"Cu–F": 1.89, "Ru–F": 1.94}, "neighbours": {"Cu": "6 F (2 at 1.89, 2 at 2.15 and 2 at 2.55 Å, the nearest two 160° apart)", "Ru": "6 F (4 at 1.94 and 2 at 1.97 Å) [RuF₆ octahedron]", "F1": "2 Ru at 1.97 Å (180° apart)", "F2": "1 Ru at 1.94 Å and 2 Cu at 2.15 and 2.55 Å", "F3": "1 Cu at 1.89 Å and 1 Ru at 1.94 Å (Cu–F–Ru 168°)"}, "shortest_distances_of_other_pairs_Å": {"Cu–Ru": 3.65, "Cu–Cu": 3.93, "Ru–Ru": 3.93}, "lowest_mixture_of_other_formulas": [{"formula": "CuRuF6", "space_group": "P-1", "share_of_atoms": 0.857, "formation_energy_eV_per_atom": -1.937, "structure_is_from": "OQMD"}, {"formula": "CuF2", "space_group": "P2_1/c", "share_of_atoms": 0.107, "formation_energy_eV_per_atom": -1.833, "structure_is_from": "the Materials Project"}, {"formula": "Ru", "share_of_atoms": 0.036}], "energy_above_that_mixture_meV_per_atom": 90}, "structure": {"cell": {"a": 6.435, "b": 7.603, "c": 3.934}, "sites": [["Cu", "2a", 0, 0, 0], ["Ru", "2b", 0, 0.5, 0.0635], ["F", "2b", 0, 0.5, 0.5636], ["F", "4c", 0.199, 0, 0.5611], ["F", "4d", 0, 0.2446, 0.0835]], "relaxed_in": "r²SCAN", "before_relaxation": {"source": "a calculated one from the Alexandria database", "space_group": "Imm2", "cell": {"a": 6.888, "b": 7.552, "c": 4.04}, "sites": [["Cu", "2a", 0, 0, 0], ["Ru", "2b", 0, 0.5, 0.1557], ["F", "2b", 0, 0.5, 0.6558], ["F", "4c", 0.215, 0, 0.6483], ["F", "4d", 0, 0.2398, 0.1701]]}}, "notes_on_the_results": {"notes": ["DFT reaches this structure both by itself and after a learned potential has taken the relaxation's first steps. No distortion of lower symmetry was looked for, except any that an order of spins or orbitals brings, so the crystal may be unstable against one.", "Through its 6 F, Cu shares edges with 2 Cu, and corners with 6 Ru. Through its 6 F, Ru shares corners with 6 Cu and 2 Ru (Ru–F–Ru 180°)."]}, "run_times": {"relaxation_and_ground_state": ["The learned potential PET-MAD, first guess at the structure, which DFT may not use (7 atoms): 17 s on 4 vCPUs (AMD EPYC).", "r²SCAN single point, 10 runs: from 7 s (7 atoms, 288 k-points, light settings) to 21 s (14 atoms, 144 k-points, spin-polarised, light settings) on 4 vCPUs (AMD EPYC), summing to 2.3 min.", "r²SCAN single point, 10 runs (spin-polarised): from 10 s (14 atoms, 144 k-points, light settings) to 70 s (28 atoms, 288 k-points) on 16 vCPUs (AMD EPYC), summing to 3.5 min.", "r²SCAN relaxation, 8 runs (spin-polarised): from 9 s (7 atoms, 192 k-points, 2 steps) to 66 s (28 atoms, 96 k-points, 6 steps) on 16 vCPUs (AMD EPYC), summing to 4.2 min.", "r²SCAN relaxation (7 atoms, 144 k-points, spin-polarised, 7 steps): 24 s on 4 vCPUs (AMD EPYC).", "r²SCAN single point with band energies, 2 runs (7 atoms, 1,152 k-points, spin-polarised): 14 s (bands at 9 k-points) and 32 s (bands at 356 k-points) on 16 vCPUs (AMD EPYC).", "Together these used 2.4 vCPU-hours."]}}